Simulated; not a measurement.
{"formula": "Ba3Fe2O5Te", "space_group": "P4/mmm", "property": "surface energy and band edges", "of": {"face": "(1 0 1)", "termination": "half a plane of BaTe, with O at 0.69 Å beneath it as cut"}, "method": {"name": "r²SCAN on a slab, with HSE06 for the band edges that are marked so", "program": "dft", "known_error": "Magnets with a gap are untested, and on ten faces of other crystals ionisation energies were on average 0.8 eV too low in r²SCAN and 0.4 eV off in HSE06, and up to 1.7 and 1.1 too low."}, "notes": ["The slab was started in the crystal's magnetic order, and no other was tried at the face.", "The band edges are the crystal's own, and leave out the face's states in the gap.", "The moments are sizes, for each element's outermost atoms, however deep those lie. Each is within a sphere whose radius is about 0.4 of its atom's shortest bond, so a change in that bond at the face changes the value by that alone.", "The cut leaves half of one plane on each side, and a face that ends in a whole plane can have very different values.", "The cut breaks 15.6 Ba–O (2.70 to 2.95 Å), 7.8 Ba–Te (3.53 Å) and 3.9 Fe–O (2.04 Å) bonds per nm², for the two new faces together.", "The slab's atoms weren't shaken in DFT, so any distortion that orders the orbitals at the face may have been missed. In our tests with a U on six faces whose ions have a choice of orbitals, shaking lowered two surface energies, by 12 and 23%.", "The slab is bare and stoichiometric. A learned potential (PET-OMat) chose its cut and starting positions, from which r²SCAN relaxed it, with its middle held. A reconstruction may have been missed.", "The remaining notes are on the crystal's structure and ground state.", "The ground state's two gaps alone don't show whether spin–orbit coupling has inverted the bands.", "With spin–orbit coupling a gap in r²SCAN is usually too narrow, unless the bands are inverted, so it needn't be nearer the real one than the gap without.", "r²SCAN can choose the wrong magnetic order, or give one to a crystal that really has none."], "caution": "Some of these results are doubtful; see the notes after them.", "values": {"surface_energy_J_per_m2": 0.69, "ionisation_energy_eV": 3.5, "electron_affinity_eV": 2.98, "ionisation_energy_hse06_eV": 3.59, "electron_affinity_hse06_eV": 2.16, "gap_at_face_eV": 0.29, "empty_surface_states_below_conduction_bottom_eV": 0.23, "tensile_surface_stress_averaged_over_directions_N_per_m": -1.0, "outer_atoms_move_out_from_slab_middle_A": {"Te": 0.02, "Ba": -0.29}, "moment_within_spheres_of_topmost_atoms_μB": {"Fe": {"least": 2.95, "greatest": 3.41}}, "their_moment_within_spheres_in_the_crystal_μB": {"Fe": 3.58}}, "structure": {"cell": {"a": 4.048, "c": 12.009}, "sites": [["Ba", "1a", 0, 0, 0], ["Ba", "2g", 0, 0, 0.3276], ["Fe", "2h", 0.5, 0.5, 0.156], ["O", "1c", 0.5, 0.5, 0], ["O", "4i", 0, 0.5, 0.1792], ["Te", "1d", 0.5, 0.5, 0.5]], "relaxed_in": "r²SCAN", "starting_structure": "a calculated one from the Materials Project", "slab": {"atoms": 110, "thickness_A": 19.2, "surface_cell": {"a": 8.1, "b": 13.3, "gamma": 72.3}}}, "ground_state": {"method": "r²SCAN", "program": "dft", "energy_above_hull_meV_per_atom": 34, "magnetic_order": "antiferromagnetic"}, "notes_on_the_results": {"notes": ["The surface energy isn't converged with thickness, or else the two slabs' spins or orbitals are in different states: a thinner slab gives 0.76 J/m².", "HSE06 was run on a mesh that is coarse for a slab with no gap, so its band edges are less sure.", "The surface stress isn't converged with thickness: a thinner slab gives -0.4 N/m.", "The values leave out spin–orbit coupling, which takes the crystal's gap from 0.52 to 0.28 eV, and can move both band edges. If it inverts the bands, the real face may have states that cross the gap.", "The remaining notes are on the crystal's structure and ground state.", "Without a U, the gap in r²SCAN of a compound with moments on an open d shell can be several times too narrow."]}, "run_times": {"this_property": ["The learned potential PET-OMat, first guess at the structure, which DFT may not use (22 atoms): 7 s on 4 vCPUs (Intel Xeon).", "The learned potential PET-OMat, screening and relaxations of candidate slabs, 4 runs: from 48 s (at most 96 atoms, 1 face) to 4.1 min (at most 200 atoms, 4 faces) on 16 vCPUs (Intel Xeon), summing to 9.0 min.", "r²SCAN relaxation in a fixed cell, 8 runs (spin-polarised, cell with vacuum): from 26 s (22 atoms, 16 k-points, 6 steps) to 34 min (132 atoms, 15 k-points, 8 steps) on 16 vCPUs (Intel Xeon), summing to 91 min.", "r²SCAN single point, 3 runs (22 atoms, spin-polarised): from 30 s (75 k-points) to 54 s (25 k-points, cell with vacuum) on 4 vCPUs (Intel Xeon), summing to 2.3 min.", "r²SCAN single point, 9 runs (spin-polarised): from 33 s (44 atoms, 25 k-points, cell with vacuum) to 19 min (110 atoms, 35 k-points, cell with vacuum) on 16 vCPUs, summing to 66 min.", "r²SCAN single point with band energies, 3 runs (spin-polarised): from 14 s (22 atoms, 75 k-points, bands at 1 k-point) to 23 min (110 atoms, 35 k-points, bands at 17 k-points, cell with vacuum) on 16 vCPUs (Intel Xeon), summing to 25 min.", "r²SCAN single point with band energies (22 atoms, 16 k-points, bands at 1 k-point, spin-polarised): 19 s on 4 vCPUs (Intel Xeon).", "HSE06 single point with band energies (22 atoms, 16 k-points, bands at 1 k-point, spin-polarised): 36 s on 16 vCPUs (Intel Xeon).", "HSE06 single point (22 atoms, 9 k-points, spin-polarised, cell with vacuum): 1.7 min on 16 vCPUs (Intel Xeon).", "HSE06 single point, 2 runs (6 k-points, spin-polarised, cell with vacuum): 24 min (66 atoms) and 34 min (88 atoms) on 32 vCPUs (Intel Xeon).", "Together these used 83 vCPU-hours.", "These runs were for 3 cuts of its faces together."]}}